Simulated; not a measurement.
{"material": "amorphous Ge₃₄Se₄₆Te₂₀", "nominal_atomic_percent": {"Ge": 34.0, "Se": 46.0, "Te": 20.0}, "how_its_cells_were_made": "A learned potential (a NEP) cooled 6 melts of about 100 atoms (starting temperature 1200 K) at 0.7 K/ps, under 0.3 GPa, and another, PET-MAD, annealed them. VASP, in r²SCAN+rVV10 without spin, then relaxed each glass's atoms and volume at 0 K. The melts were cooled under a load, which was chosen to bring six trial glasses near their measured densities. So fast a quench leaves more disorder than a real glass has, and the composition may really crystallise or unmix.", "cell": "Number 6 of 6. One cell's values scatter about the glass's.", "atoms_in_the_cell": {"Ge": 34, "Se": 46, "Te": 20}, "structure": {"method": "A learned potential's quench, last relaxed in r²SCAN+rVV10 by our DFT code.", "cubic_cell_side_angstrom": 14.555, "positions_angstrom": {"Ge": [[5.36, 4.92, 2.82], [4.16, 11.08, 7.78], [9.21, 8.68, 11.51], [2.72, 6.0, 6.41], [13.68, 1.06, 1.57], [0.82, 9.39, 3.41], [6.62, 5.99, 6.34], [8.43, 13.61, 4.4], [4.24, 12.16, 1.51], [1.99, 14.04, 3.47], [10.48, 6.15, 14.55], [12.45, 7.26, 3.14], [7.4, 11.08, 10.65], [2.49, 8.55, 6.77], [11.99, 14.14, 3.13], [7.28, 4.6, 14.22], [6.74, 2.56, 5.34], [13.85, 1.9, 4.72], [12.84, 12.94, 9.77], [14.18, 2.26, 8.45], [9.6, 5.15, 11.23], [4.95, 2.25, 12.07], [11.42, 2.17, 10.07], [1.75, 2.67, 11.69], [10.66, 10.44, 4.77], [5.35, 13.51, 10.27], [0.1, 8.27, 9.92], [1.05, 7.27, 13.37], [2.05, 13.7, 8.64], [3.96, 9.17, 14.38], [3.14, 1.57, 0.75], [12.62, 0.14, 12.86], [9.66, 7.8, 5.78], [1.98, 6.24, 2.14]], "Se": [[0.06, 12.61, 8.1], [14.55, 9.04, 0.01], [1.28, 14.35, 1.15], [6.27, 9.25, 14.28], [9.52, 3.5, 9.51], [1.3, 5.28, 0.1], [10.43, 7.14, 10.19], [0.08, 3.38, 6.39], [14.24, 6.55, 11.65], [4.59, 9.55, 5.99], [3.54, 13.35, 6.85], [12.59, 6.11, 1.08], [0.06, 14.13, 4.85], [0.23, 6.79, 3.84], [3.74, 4.2, 11.66], [3.06, 4.44, 3.26], [13.47, 2.06, 13.97], [6.67, 2.91, 2.95], [12.25, 0.83, 8.26], [0.8, 9.98, 5.74], [0.02, 2.97, 2.74], [4.99, 14.36, 1.03], [8.91, 5.0, 1.35], [1.89, 1.59, 9.06], [11.06, 4.48, 12.93], [10.43, 12.69, 5.47], [11.27, 9.26, 6.76], [6.34, 12.54, 12.2], [8.12, 4.16, 6.36], [9.76, 10.95, 10.95], [6.18, 6.76, 4.13], [8.28, 0.84, 5.99], [7.44, 5.72, 12.09], [2.8, 11.81, 3.42], [3.12, 12.74, 10.54], [10.58, 0.78, 11.8], [3.14, 11.39, 14.11], [11.55, 1.55, 4.58], [6.9, 8.78, 10.85], [8.02, 7.56, 7.42], [14.33, 14.06, 11.39], [5.26, 5.52, 0.52], [8.76, 9.22, 4.07], [3.14, 0.81, 12.75], [3.2, 7.88, 12.57], [13.33, 3.56, 10.26]], "Te": [[9.94, 8.63, 13.99], [9.34, 12.98, 0.11], [4.79, 5.81, 8.11], [4.26, 2.6, 6.13], [12.95, 10.1, 10.92], [1.38, 5.44, 8.68], [0.29, 10.86, 12.8], [3.5, 8.35, 2.35], [6.33, 10.67, 2.05], [2.44, 9.53, 9.29], [6.69, 12.21, 8.39], [6.32, 12.27, 4.59], [4.1, 1.02, 3.73], [6.98, 2.07, 13.75], [9.35, 0.29, 2.16], [10.84, 5.8, 4.62], [12.02, 12.58, 14.33], [5.72, 1.43, 9.73], [12.39, 9.95, 2.83], [13.7, 6.89, 7.91]]}}, "density": {"method": "The volume that VASP's r²SCAN+rVV10 gave after the learned potential's quench.", "known_error": "It was about 4% under the measured density in 32 chalcogenide glasses and films.", "g_per_cm3": 4.66}, "thermal_conductivity": {"method": "Calculated by the harmonic theory of Allen and Feldman, in r²SCAN+rVV10 without spin, by our plane-wave PAW DFT code. That relaxed the cell's atoms again at its volume, to 0.003 eV/Å, and found its force constants by perturbation theory, at 300 eV and Γ. They were interpolated to 4×4×4 wavevectors, with the long-ranged forces of the Born charges. A mode's diffusivity sums its couplings to the others by the heat flux, and we gave that sum's delta function a Gaussian's standard deviation of 0.37 meV, which is four spacings of the lower half of the modes. The modes have Bose–Einstein statistics, and the structure is frozen at every temperature. Anharmonicity, the long free paths of sound waves, any electrons' heat and a film's interfaces are left out.", "known_error": "It usually reads low, and it failed its check on changes. For about 35 chalcogenide glasses and films at room temperature, it gave a median of about 0.75 of the measured value, and 0.6 to 1.15 for eight in ten. Most bulk selenides read about 0.7, as did Ge₂Sb₂Te₅, the best-measured film, while one laboratory's films and two Te-rich glasses mostly read high. It followed the changes among bulk Ge–Ga–Se glasses, but among like tellurides it did worse than assuming none. Other temperatures are unchecked, and many such glasses soften or crystallise below 600 K.", "at_300_k_w_per_m_k": 0.149, "along_x_y_and_z_at_300_k_w_per_m_k": [0.157, 0.15, 0.138], "by_temperature_w_per_m_k": {"100 K": 0.134, "150 K": 0.142, "200 K": 0.146, "250 K": 0.147, "300 K": 0.149, "400 K": 0.15, "500 K": 0.15, "600 K": 0.15}}, "dielectric_response": {"method": "Perturbation theory in r²SCAN+rVV10 by our DFT code, on one shifted k-point, with the ions' part from the harmonic modes at Γ. One soft mode can dominate that part in a cell.", "known_error": "These weren't checked against measurements, and defect levels in a quenched cell's gap can inflate them. In 99 chalcogenide cells the electronic constant was a median 6% above that of a method in VASP, and the static one 9%.", "electronic_dielectric_constant": 8.83, "static_dielectric_constant": 14.5, "mean_born_charges_e": {"Ge": 2.35, "Se": -1.46, "Te": -0.62}}, "run_times": ["r²SCAN+rVV10 relaxation, perturbation theory with a field and Allen–Feldman sums in our DFT code (100 atoms): 1,179 s on 16 vCPUs (AMD EPYC)."]}